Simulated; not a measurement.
{"formula": "Ti4Pt2In5", "space_group": "P2/m", "property": "Bader charges", "method": {"name": "r²SCAN, with Bader's analysis of the density", "program": "our DFT code", "known_error": "In our tests on over 100 crystals, our DFT code's and VASP's mean charges of an element differed by 0.01 e in the median, and by about 0.3 e at most, in perchlorates, where our DFT code's match a calculation with all the electrons."}, "notes": ["Sites are numbered by element in the order of the structure's list, and are given only where an element's atoms differ by 0.05 e or more.", "A Bader charge is not an oxidation state: in a salt it's usually smaller, and in an alloy it also counts how the atoms share the space.", "Our own script averages the atoms' charges, and gives any maximum of the density on a bond between two like atoms of a non-metal or metalloid to those atoms.", "Electrons between the atoms, as in an electride, count as an atom's unless the density has a maximum there.", "The values leave out spin–orbit coupling.", "The remaining notes are on the crystal's structure and ground state.", "r²SCAN can give a metal moments that are too large, or that the real one lacks, and can choose the wrong order."], "values": {"mean_charges_e": {"Ti": 1.27, "Pt": -1.56, "In": -0.39}, "charges_of_unlike_sites_e": {"Ti1": 1.32, "Ti2": 1.22, "In1": -0.51, "In2": -0.36, "In3": -0.36}, "mean_basin_volumes_Å3": {"Ti": 11.8, "Pt": 22.3, "In": 23.7}}, "structure": {"cell": {"a": 7.429, "b": 3.06, "c": 9.273, "beta": 94.44}, "sites": [["Ti", "2m", 0.2818, 0, 0.5675], ["Ti", "2m", 0.3055, 0, 0.139], ["Pt", "2n", 0.4202, 0.5, 0.362], ["In", "1b", 0, 0.5, 0], ["In", "2n", 0.0352, 0.5, 0.3307], ["In", "2n", 0.3452, 0.5, 0.8613]], "relaxed_in": "r²SCAN", "starting_structure": "a calculated one from the Alexandria database"}, "ground_state": {"method": "r²SCAN", "program": "our DFT code", "energy_above_hull_meV_per_atom": 33, "magnetic_order": "antiferromagnetic"}, "run_times": {"this_property": ["Our DFT code, r²SCAN single point with Bader charges (11 atoms, 400 k-points, spin-polarised): 1.9 min on 16 vCPUs (AMD EPYC)."]}}